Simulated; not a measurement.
{"formula": "Sm2O2Te", "space_group": "I4/mmm", "property": "band gap under pressure", "method": {"name": "r²SCAN, from cells of slightly less and more volume with the shape and atoms relaxed, at 0 K", "program": "our DFT code", "known_error": "In our tests of r²SCAN on nine mostly stiff crystals without moments, the gap's dE/d ln V was on average 1.0 eV from the measured one and its dE/dP 7 meV per GPa, though a soft crystal's error per GPa can be many times that; none of those tests used our PAW files with 4f in the core."}, "notes": ["With 4f held in the core, the band edges are those of the other electrons, and the real crystal may have a 4f level between them.", "The slopes leave out spin–orbit coupling, which can change them.", "The remaining notes are on the crystal's structure and ground state.", "Sm is calculated as trivalent, with its 4f electrons held in the core, so their moment and levels are left out. Its PAW file is pslibrary's, regenerated with an added f projector that was set by agreement with VASP.", "Sm's empty 4f level may really lie below the conduction band, and narrow the gap.", "The gap in r²SCAN is typically 20 to 30% too narrow, by our tests.", "The ground state's values with spin–orbit coupling are our DFT code's without it, plus the changes that VASP finds in r²SCAN, since our DFT code can't add it with our PAW files that hold 4f electrons in the core."], "caution": "Some of these results are doubtful; see the notes after them.", "values": {"gap_slope_with_pressure_meV_per_GPa": 23.6, "gap_slope_with_log_volume_eV": -1.91, "least_direct_gap_slope_with_log_volume_eV": null, "hydrostatic_bulk_modulus_GPa": 81.0}, "structure": {"cell": {"a": 4.003, "c": 12.748}, "sites": [["Sm", "4e", 0, 0, 0.339], ["O", "4d", 0, 0.5, 0.25], ["Te", "2a", 0, 0, 0]], "relaxed_in": "r²SCAN", "starting_structure": "a measured one from the Crystallography Open Database"}, "ground_state": {"method": "r²SCAN", "program": "our DFT code", "energy_above_hull_meV_per_atom": 0, "band_gap_eV": 1.8, "band_gap_with_spin_orbit_eV": 1.75, "magnetic_order_without_4f_moments": "none"}, "notes_on_the_results": {"notes": ["With 2% less and more volume (steps of 0.02 in ln V), and the shape and atoms relaxed, the pressure changes by +1.69 and −1.56 GPa, which is a bulk modulus of 81.0 GPa. Each 1% of volume changes a by 0.27% and c by 0.46%.", "The r²SCAN gap changes by +40 meV when squeezed and by −37 meV when stretched, so dE/d ln V is −1.91 eV and dE/dP is 23.6 meV per GPa.", "The least direct gap changes by +23 meV when squeezed and by −33 meV when stretched. Those make no single slope. The squeezed side alone gives a dE/d ln V of −1.14 eV and the stretched side −1.65, and neither counts as a result."]}, "run_times": {"this_property": ["Our DFT code, r²SCAN relaxation in a fixed cell, 5 runs (5 atoms, 400 k-points): from 8 s (1 step) to 14 s (3 steps) on 4 vCPUs (AMD EPYC), summing to 55 s.", "Our DFT code, r²SCAN single point with band energies, 3 runs (5 atoms, 100 k-points, bands at 40 k-points): 7 to 10 s each on 4 vCPUs (AMD EPYC), summing to 24 s.", "Together these used 5.3 vCPU-minutes."]}}